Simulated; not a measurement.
{"series": "AlN with 4 Ca on cation sites and 4 X on cation sites, in a cell of 48 formula units, as a film at +1% strain", "what_changes": "the element X", "about": "These values are gathered from the members' own records, and the series may have further members that aren't given here. A pair of members is compared in the methods that have both. The methods disagree on it if two put it in opposite orders, each by more than any stated margin, and it's otherwise too close to tell if one is within that margin. Signs are counted likewise. A percentage is null where the mean size is within the margin. Agreement between methods doesn't show that they're right.", "quantities": [{"quantity": "the wurtzite phase's gap, in eV", "methods_and_checks": ["DFT, from structures that the learned potential PET-MAD proposed. Each semilocal functional has its own relaxations, and any other method is a single point on those of r²SCAN+rVV10. A film is a bulk cell, strained from its own composition's stress-free wurtzite phase. The gap counts a defect's level. The nearest checks against measurements follow. The HSE06 gap, against AlScN, AlBN, AlYN and ZnMgO films: 12% off on 13 values (mark 10%); the changes are 39% off; 7 of 8 go the right way. This missed our marks."], "members": [{"member": "Ti", "r²SCAN+rVV10": 1.98, "r²SCAN": 1.98, "PBEsol": 1.72, "LDA": 1.7, "HSE06": 2.96}, {"member": "Zr", "r²SCAN+rVV10": 2.63, "r²SCAN": 2.64, "PBEsol": 2.26, "LDA": 2.24, "HSE06": 3.45}, {"member": "Hf", "r²SCAN+rVV10": 2.9, "r²SCAN": 2.93, "PBEsol": 2.5, "LDA": 2.48, "HSE06": 3.71}, {"member": "Si", "r²SCAN+rVV10": 3.51, "r²SCAN": 3.52, "PBEsol": 2.88, "LDA": 3.11, "HSE06": 4.3}], "agreement": {"margin": 0.03, "all methods": {"on_each_member's_sign": {"agree": 4, "disagree": 0}, "on_each_pair's_order": {"agree": 6, "disagree": 0}}, "r²SCAN against r²SCAN+rVV10": {"on_each_member's_sign": {"agree": 4, "disagree": 0}, "on_each_pair's_order": {"agree": 6, "disagree": 0}, "mean_difference": 0.0125, "mean_absolute_difference_as_percent_of_the_mean_size": 0.5, "mean_absolute_difference_in_changes_between_members_as_percent_of_their_mean_size": 1.9}, "PBEsol against r²SCAN+rVV10": {"on_each_member's_sign": {"agree": 4, "disagree": 0}, "on_each_pair's_order": {"agree": 6, "disagree": 0}, "mean_difference": -0.415, "mean_absolute_difference_as_percent_of_the_mean_size": 15.1, "mean_absolute_difference_in_changes_between_members_as_percent_of_their_mean_size": 23.5}, "LDA against r²SCAN+rVV10": {"on_each_member's_sign": {"agree": 4, "disagree": 0}, "on_each_pair's_order": {"agree": 6, "disagree": 0}, "mean_difference": -0.372, "mean_absolute_difference_as_percent_of_the_mean_size": 13.5, "mean_absolute_difference_in_changes_between_members_as_percent_of_their_mean_size": 8.8}, "HSE06 against r²SCAN+rVV10": {"on_each_member's_sign": {"agree": 4, "disagree": 0}, "on_each_pair's_order": {"agree": 6, "disagree": 0}, "mean_difference": 0.85, "mean_absolute_difference_as_percent_of_the_mean_size": 30.9, "mean_absolute_difference_in_changes_between_members_as_percent_of_their_mean_size": 11.9}}}, {"quantity": "the barrier to uniform reversal by the layered hexagonal structure, in meV per formula unit", "methods_and_checks": ["DFT, from structures that the learned potential PET-MAD proposed. Each semilocal functional has its own relaxations, and any other method is a single point on those of r²SCAN+rVV10. A film is a bulk cell, strained from its own composition's stress-free wurtzite phase. A barrier is its top over the starting state, so it leaves out the larger climb from any lower structure on the way. Barriers have no measured values. The nearest checks against measurements follow, for r²SCAN+rVV10. The steepest slope of a uniform reversal's energy against its polarisation, in stress-free cells, against alloy films' coercive fields: 4.0 times as large on 9 values (mark 50%). This missed our marks. In clamped AlScN it's 6 times. Films switch by nuclei and moving walls. That slope's relative changes, against those of coercive fields: the changes are 39% off; 12 of 14 go the right way. This met our marks."], "members": [{"member": "Ti", "r²SCAN+rVV10": 297.0, "r²SCAN": 304.7, "PBEsol": 254.5, "LDA": 253.2, "HSE06": 295.3}, {"member": "Zr", "r²SCAN+rVV10": 297.6, "r²SCAN": 304.1, "PBEsol": 256.0, "LDA": 256.8, "HSE06": 293.6}, {"member": "Hf", "r²SCAN+rVV10": 297.7, "r²SCAN": 304.3, "PBEsol": 256.9, "LDA": 257.8, "HSE06": 297.5}, {"member": "Si", "r²SCAN+rVV10": 391.7, "r²SCAN": 398.2, "PBEsol": 345.5, "LDA": 348.9, "HSE06": 389.1}], "agreement": {"margin": 2.0, "all methods": {"on_each_member's_sign": {"agree": 4, "disagree": 0}, "on_each_pair's_order": {"agree": 3, "disagree": 0, "too_close_to_tell": 3}}, "r²SCAN against r²SCAN+rVV10": {"on_each_member's_sign": {"agree": 4, "disagree": 0}, "on_each_pair's_order": {"agree": 3, "disagree": 0, "too_close_to_tell": 3}, "mean_difference": 6.83, "mean_absolute_difference_as_percent_of_the_mean_size": 2.1, "mean_absolute_difference_in_changes_between_members_as_percent_of_their_mean_size": 1.3}, "PBEsol against r²SCAN+rVV10": {"on_each_member's_sign": {"agree": 4, "disagree": 0}, "on_each_pair's_order": {"agree": 3, "disagree": 0, "too_close_to_tell": 3}, "mean_difference": -42.8, "mean_absolute_difference_as_percent_of_the_mean_size": 13.3, "mean_absolute_difference_in_changes_between_members_as_percent_of_their_mean_size": 6.0}, "LDA against r²SCAN+rVV10": {"on_each_member's_sign": {"agree": 4, "disagree": 0}, "on_each_pair's_order": {"agree": 3, "disagree": 0, "too_close_to_tell": 3}, "mean_difference": -41.8, "mean_absolute_difference_as_percent_of_the_mean_size": 13.0, "mean_absolute_difference_in_changes_between_members_as_percent_of_their_mean_size": 4.8}, "HSE06 against r²SCAN+rVV10": {"on_each_member's_sign": {"agree": 4, "disagree": 0}, "on_each_pair's_order": {"agree": 3, "disagree": 0, "too_close_to_tell": 3}, "mean_difference": -2.12, "mean_absolute_difference_as_percent_of_the_mean_size": 0.7, "mean_absolute_difference_in_changes_between_members_as_percent_of_their_mean_size": 4.3}}}, {"quantity": "the barrier on the lowest free path found, in meV per formula unit", "methods_and_checks": ["DFT, from structures that the learned potential PET-MAD proposed. Each semilocal functional has its own relaxations, and any other method is a single point on those of r²SCAN+rVV10. A film is a bulk cell, strained from its own composition's stress-free wurtzite phase. A barrier is its top over the starting state, so it leaves out the larger climb from any lower structure on the way. On a free path the rows of atoms needn't reverse in step, so its barrier depends on the cell's size. The main method is r²SCAN+rVV10. The other methods have only the saddle that is highest in the main one. Barriers have no measured values. The nearest checks against measurements follow, for r²SCAN+rVV10. The steepest slope of a uniform reversal's energy against its polarisation, in stress-free cells, against alloy films' coercive fields: 4.0 times as large on 9 values (mark 50%). This missed our marks. In clamped AlScN it's 6 times. Films switch by nuclei and moving walls. That slope's relative changes, against those of coercive fields: the changes are 39% off; 12 of 14 go the right way. This met our marks."], "members": [{"member": "Ti", "r²SCAN+rVV10": 69.8, "r²SCAN": 66.8, "PBEsol": 66.8, "LDA": 69.4, "HSE06": 66.6}, {"member": "Zr", "r²SCAN+rVV10": 67.5, "r²SCAN": 64.8, "PBEsol": 64.6, "LDA": 66.8, "HSE06": 64.3}, {"member": "Hf", "r²SCAN+rVV10": 68.9, "r²SCAN": 66.1, "PBEsol": 65.9, "LDA": 68.4, "HSE06": 65.7}, {"member": "Si", "r²SCAN+rVV10": 77.4, "r²SCAN": 74.7, "PBEsol": 73.5, "LDA": 76.3, "HSE06": 74.4}], "agreement": {"margin": 2.0, "all methods": {"on_each_member's_sign": {"agree": 4, "disagree": 0}, "on_each_pair's_order": {"agree": 3, "disagree": 0, "too_close_to_tell": 3}}, "r²SCAN against r²SCAN+rVV10": {"on_each_member's_sign": {"agree": 4, "disagree": 0}, "on_each_pair's_order": {"agree": 3, "disagree": 0, "too_close_to_tell": 3}, "mean_difference": -2.8, "mean_absolute_difference_as_percent_of_the_mean_size": 3.9, "mean_absolute_difference_in_changes_between_members_as_percent_of_their_mean_size": 3.3}, "PBEsol against r²SCAN+rVV10": {"on_each_member's_sign": {"agree": 4, "disagree": 0}, "on_each_pair's_order": {"agree": 4, "disagree": 0, "too_close_to_tell": 2}, "mean_difference": -3.2, "mean_absolute_difference_as_percent_of_the_mean_size": 4.5, "mean_absolute_difference_in_changes_between_members_as_percent_of_their_mean_size": 9.8}, "LDA against r²SCAN+rVV10": {"on_each_member's_sign": {"agree": 4, "disagree": 0}, "on_each_pair's_order": {"agree": 4, "disagree": 0, "too_close_to_tell": 2}, "mean_difference": -0.675, "mean_absolute_difference_as_percent_of_the_mean_size": 1.0, "mean_absolute_difference_in_changes_between_members_as_percent_of_their_mean_size": 7.5}, "HSE06 against r²SCAN+rVV10": {"on_each_member's_sign": {"agree": 4, "disagree": 0}, "on_each_pair's_order": {"agree": 4, "disagree": 0, "too_close_to_tell": 2}, "mean_difference": -3.15, "mean_absolute_difference_as_percent_of_the_mean_size": 4.4, "mean_absolute_difference_in_changes_between_members_as_percent_of_their_mean_size": 2.0}}}, {"quantity": "the polarisation that reverses by the layered hexagonal structure, in μC/cm²", "methods_and_checks": ["DFT, from structures that the learned potential PET-MAD proposed. Each semilocal functional has its own relaxations, and any other method is a single point on those of r²SCAN+rVV10. A film is a bulk cell, strained from its own composition's stress-free wurtzite phase. The nearest checks against measurements follow, for r²SCAN+rVV10. The polarisation, against the remanent one of AlScN, AlBN, AlYN, AlGdN, GaScN and ZnMgO films: 7% off on 15 values (mark 10%); the changes are 37% off; 6 of 6 go the right way. This met our marks."], "members": [{"member": "Ti", "r²SCAN+rVV10": 121.8, "r²SCAN": 121.8, "PBEsol": 120.3, "LDA": 121.9}, {"member": "Zr", "r²SCAN+rVV10": 116.6, "r²SCAN": 116.7, "PBEsol": 115.2, "LDA": 116.3}, {"member": "Hf", "r²SCAN+rVV10": 117.2, "r²SCAN": 117.2, "PBEsol": 115.8, "LDA": 117.1}, {"member": "Si", "r²SCAN+rVV10": 128.1, "r²SCAN": 128.0, "PBEsol": 126.8, "LDA": 128.8}], "agreement": {"margin": 0.3, "all methods": {"on_each_member's_sign": {"agree": 4, "disagree": 0}, "on_each_pair's_order": {"agree": 6, "disagree": 0}}, "r²SCAN against r²SCAN+rVV10": {"on_each_member's_sign": {"agree": 4, "disagree": 0}, "on_each_pair's_order": {"agree": 6, "disagree": 0}, "mean_difference": 0.0, "mean_absolute_difference_as_percent_of_the_mean_size": 0.0, "mean_absolute_difference_in_changes_between_members_as_percent_of_their_mean_size": 1.5}, "PBEsol against r²SCAN+rVV10": {"on_each_member's_sign": {"agree": 4, "disagree": 0}, "on_each_pair's_order": {"agree": 6, "disagree": 0}, "mean_difference": -1.4, "mean_absolute_difference_as_percent_of_the_mean_size": 1.2, "mean_absolute_difference_in_changes_between_members_as_percent_of_their_mean_size": 1.5}, "LDA against r²SCAN+rVV10": {"on_each_member's_sign": {"agree": 4, "disagree": 0}, "on_each_pair's_order": {"agree": 6, "disagree": 0}, "mean_difference": 0.1, "mean_absolute_difference_as_percent_of_the_mean_size": 0.2, "mean_absolute_difference_in_changes_between_members_as_percent_of_their_mean_size": 8.2}}}]}